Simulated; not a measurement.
{"formula": "Dy", "space_group": "R-3m", "property": "Bader charges", "method": {"name": "r²SCAN, with Bader's analysis of the density", "program": "our DFT code", "known_error": "In our tests on ten compounds of lanthanides with 4f in the core, our DFT code's charge on the lanthanide was 0.03 to 0.08 e higher than VASP's, and no other element's differed by more."}, "notes": ["Sites are numbered by element in the order of the structure's list, and are given only where an element's atoms differ by 0.05 e or more.", "A Bader charge is not an oxidation state: in a salt it's usually smaller, and in an alloy it also counts how the atoms share the space.", "Our own script averages the atoms' charges, and gives any maximum of the density on a bond between two like atoms of a non-metal or metalloid to those atoms.", "Electrons between the atoms, as in an electride, count as an atom's unless the density has a maximum there.", "The remaining notes are on the crystal's structure and ground state.", "Dy is calculated as trivalent, with its 4f electrons held in the core, so their moment and levels are left out. Its PAW file is pslibrary's, regenerated with an added f projector that was set by agreement with VASP.", "r²SCAN can give a metal moments that are too large, or that the real one lacks, and can choose the wrong order."], "values": {"mean_charges_e": {"Dy": 0.0}, "charges_of_unlike_sites_e": {"Dy1": 0.13, "Dy2": -0.06}, "mean_basin_volumes_Å3": {"Dy": 31.9}}, "structure": {"cell": {"a": 3.588, "c": 25.791}, "sites": [["Dy", "3a", 0, 0, 0], ["Dy", "6c", 0, 0, 0.2224]], "relaxed_in": "r²SCAN", "starting_structure": "a calculated one from the Materials Project"}, "ground_state": {"method": "r²SCAN", "program": "our DFT code", "energy_above_hull_meV_per_atom": 0, "magnetic_order_without_4f_moments": "antiferromagnetic"}, "run_times": {"this_property": ["Our DFT code, r²SCAN single point with Bader charges (3 atoms, 2,700 k-points, spin-polarised): 3.1 min on 4 vCPUs (AMD EPYC)."]}}